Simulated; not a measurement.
{"formula": "RbInTe", "space_group": "Cmcm", "property": "Bader charges", "method": {"name": "r²SCAN+rVV10, with Bader's analysis of the density", "program": "our DFT code", "known_error": "In our tests on over 100 crystals, our DFT code's and VASP's mean charges of an element differed by 0.01 e in the median, and by about 0.3 e at most, in perchlorates, where our DFT code's match a calculation with all the electrons."}, "notes": ["A Bader charge is not an oxidation state: in a salt it's usually smaller, and in an alloy it also counts how the atoms share the space.", "Our own script averages the atoms' charges, and gives any maximum of the density on a bond between two like atoms of a non-metal or metalloid to those atoms.", "Electrons between the atoms, as in an electride, count as an atom's unless the density has a maximum there.", "The values leave out spin–orbit coupling."], "caution": "The crystal's structure or ground state is in some doubt; see the notes after the results.", "structure": {"cell": {"a": 4.456, "b": 19.05, "c": 5.453}, "sites": [["Rb", "4c", 0, 0.1737, 0.25], ["In", "4c", 0, 0.9717, 0.25], ["Te", "4c", 0, 0.3692, 0.25]], "relaxed_in": "r²SCAN+rVV10", "starting_structure": "a calculated one from the Open Quantum Materials Database"}, "values": {"mean_charges_e": {"Rb": 0.76, "In": 0.3, "Te": -1.06}, "mean_basin_volumes_Å3": {"Rb": 30.2, "In": 31.4, "Te": 53.9}}, "ground_state": {"method": "r²SCAN+rVV10", "program": "our DFT code", "energy_above_hull_meV_per_atom": 9, "magnetic_order": "none"}, "notes_on_the_results": {"notes": ["The remaining notes are on the crystal's structure and ground state.", "The ground state's bands, in r²SCAN+rVV10, touch or overlap only slightly, and that functional can close a real gap."]}, "run_times": {"this_property": ["Our DFT code, r²SCAN+rVV10 single point with Bader charges (6 atoms, 450 k-points): 45 s on 4 vCPUs (Intel Xeon)."]}}